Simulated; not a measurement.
{"formula": "Ag2VI3O11", "space_group": "Pbca", "property": "a calculation that gave no result", "of": "relaxed structure and ground state", "method": {"name": "vdW-DF2", "program": "VASP 6.6.1", "in_general": "The crystal is relaxed with density functional theory in VASP, a plane-wave PAW code, using vdW-DF2, a nonlocal van der Waals functional, with spin. DFT starts from a learned potential's guess (PET-MAD or PET-OMat) where that lies near the starting structure, and from the starting structure too where the guess goes far. A few collinear magnetic orders are tried wherever a moment survives, and the relaxation keeps the starting symmetry unless such an order lowers it. All this is at 0 K, for perfectly ordered crystals, without zero-point energy, spin–orbit coupling or a Hubbard U. VASP gives the energies, forces and stresses, and our own optimiser moves the atoms and the cell, with the stress corrected for the finite cutoff."}, "notes": ["Its times may leave out other runs that it had begun."], "structure": {"relaxed_in": null, "starting_structure": "a measured one from the Crystallography Open Database", "before_relaxation": {"space_group": "Pbca", "cell": {"a": 7.172, "b": 35.245, "c": 7.776}, "sites": [["Ag", "8c", 0.0529, 0.0834, 0.2249], ["Ag", "8c", 0.0536, 0.2385, 0.7829], ["V", "8c", 0.0485, 0.5805, 0.7778], ["I", "8c", 0.1777, 0.6847, 0.0531], ["I", "8c", 0.1871, 0.6484, 0.5332], ["I", "8c", 0.2482, 0.0076, 0.0165], ["O", "8c", 0.0179, 0.1196, 0.8801], ["O", "8c", 0.0458, 0.6867, 0.4612], ["O", "8c", 0.0545, 0.5301, 0.9022], ["O", "8c", 0.0561, 0.0369, 0.9447], ["O", "8c", 0.0747, 0.1869, 0.4173], ["O", "8c", 0.0835, 0.6055, 0.947], ["O", "8c", 0.1813, 0.6896, 0.8229], ["O", "8c", 0.202, 0.6213, 0.3351], ["O", "8c", 0.2211, 0.5312, 0.2225], ["O", "8c", 0.2207, 0.7336, 0.1053], ["O", "8c", 0.2348, 0.0738, 0.6925]]}}, "notes_on_the_results": {"notes": ["It was stopped before it finished."]}, "run_times": {"this_calculation": ["The learned potential PET-OMat, first guess at the structure, which DFT may not use (136 atoms): 37 s on 4 vCPUs (AMD EPYC).", "VASP, vdW-DF2 single point, 2 runs (136 atoms, 9 k-points, spin-polarised, light settings): 66 to 91 min each on 32 vCPUs (AMD EPYC).", "The learned potential PET-OMat, finite-difference Hessian to precondition DFT's relaxation, 2 runs (136 atoms): 31 to 52 s each on 4 vCPUs.", "VASP, vdW-DF2 relaxation, unfinished, 2 runs (136 atoms): 10 h (12 k-points) and 10 h (4 k-points) on 32 vCPUs (AMD EPYC).", "Together these used 724 vCPU-hours."]}}